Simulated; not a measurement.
{"formula": "SrTa2O6", "space_group": "P4/mmm", "property": "elastic stiffness", "method": {"name": "r²SCAN, from the stresses under strains of about 1% with the atoms relaxed, at 0 K", "program": "dft", "known_error": "In our tests of r²SCAN on semiconductors and insulators without moments, the bulk modulus was typically 6% from the measured one (167 crystals), and the shear modulus 4%, mostly too high (57)."}, "notes": ["The constants are the independent ones, in Voigt's notation, with x along a and y in the plane of a and b.", "The first three moduli are a polycrystal's, as Hill's means of Reuss's and Voigt's bounds, and they give the sound speeds and the Debye temperature. The hydrostatic bulk modulus is a single crystal's, in the limit of zero pressure. The minimum conductivity is Cahill's estimate of what vibrations alone would carry in the same solid fully disordered, at high temperature, and isn't the crystal's.", "An elastically stable crystal can still have unstable vibrations.", "The values leave out spin–orbit coupling.", "The remaining notes are on the crystal's structure and ground state.", "The gap in r²SCAN is typically 20 to 30% too narrow, by our tests."], "values": {"bulk_modulus_GPa": 217, "shear_modulus_GPa": 101, "young_modulus_GPa": 263, "poisson_ratio": 0.3, "elastically_stable": true, "elastic_constants_GPa": {"C11": 455, "C12": 67.5, "C13": 118, "C33": 437, "C44": 60.5, "C66": 93.1}, "density_g_per_cm3": 7.35, "hydrostatic_bulk_modulus_GPa": 217, "bulk_modulus_bounds_GPa": [217, 217], "shear_modulus_bounds_GPa": [90.1, 112], "universal_anisotropy_index": 1.2, "bulk_over_shear_modulus": 2.14, "young_moduli_along_x_y_z_GPa": [421, 421, 384], "linear_compressibilities_along_x_y_z_per_TPa": [1.59, 1.59, 1.43], "longitudinal_sound_speed_km_per_s": 6.92, "transverse_sound_speed_km_per_s": 3.71, "mean_sound_speed_km_per_s": 4.15, "debye_temperature_K": 516, "minimum_lattice_thermal_conductivity_W_per_m_K": 1.4}, "structure": {"cell": {"a": 3.932, "c": 7.969}, "sites": [["Sr", "1a", 0, 0, 0], ["Ta", "2h", 0.5, 0.5, 0.2605], ["O", "1c", 0.5, 0.5, 0], ["O", "1d", 0.5, 0.5, 0.5], ["O", "4i", 0, 0.5, 0.2334]], "relaxed_in": "r²SCAN", "starting_structure": "a calculated one from the Open Quantum Materials Database"}, "ground_state": {"method": "r²SCAN", "program": "dft", "energy_above_hull_meV_per_atom": 27, "magnetic_order": "none"}, "notes_on_the_results": {"notes": ["The remaining notes are on the crystal's structure and ground state.", "The crystal lies 27 meV per atom above another structure of this formula, a measured one (COD 1534928) in space group Pnma."]}, "run_times": {"this_property": ["r²SCAN relaxation in a fixed cell for the elastic constants, 2 runs (9 atoms, 144 k-points, 6 steps): 9 to 13 s each on 16 vCPUs (AMD EPYC).", "r²SCAN relaxation in a fixed cell for the elastic constants, 3 runs (9 atoms, 144 k-points): from 10 s (2 steps) to 15 s (4 steps) on 4 vCPUs (AMD EPYC), summing to 40 s.", "Together these used 8.5 vCPU-minutes."]}}